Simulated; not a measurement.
{"formula": "MgF2", "space_group": "P4_2/mnm", "property": "Seebeck coefficient against doping and temperature", "of": {"carriers": "holes"}, "method": {"name": "Boltzmann equation at a constant relaxation time, on HSE06's bands with spin–orbit coupling, as our own script fitted them to its levels and r²SCAN's", "program": "The DFT code and BoltzTraP2 26.3.1"}, "notes": ["BoltzTraP2 interpolated the bands from 104 k-points that symmetry leaves distinct, and misses further points near the edges by about 1 meV.", "Each mass is that of one parabolic band with as many holes and the same conductivity or Seebeck coefficient.", "The values without an axis are for grains of all orientations side by side.", "While one sign of carrier conducts, the coefficient depends on how the relaxation time changes with energy, and not on its length. The second set of values has scattering in proportion to the density of states, which in doped crystals missed measurements by more, nearly always falling short, and sometimes had the wrong sign.", "Doping only moves the Fermi level in the static crystal's bands, which is crude at 10²¹ per cm³. Phonon drag and polarons are left out, and whether the crystal can be so doped or so heated isn't calculated.", "The remaining notes are on the crystal's structure and ground state.", "The gap of a halide in r²SCAN is typically 25 to 35% too narrow, by our tests."], "caution": "Some of these results are doubtful; see the notes after them.", "values": {"net_doping_per_cm3": [1e+18, 1e+19, 1e+20, 1e+21], "seebeck_coefficient_microvolt_per_K": {"300 K": [635, 438, 245, 89], "600 K": [736, 538, 342, 166], "900 K": [812, 614, 417, 234]}, "seebeck_coefficient_with_scattering_by_density_of_states_microvolt_per_K": {"300 K": [578, 381, 192, 48], "600 K": [668, 470, 275, 97], "900 K": [725, 527, 329, 142]}, "seebeck_coefficient_by_axis_microvolt_per_K": {"a": {"300 K": [635, 437, 245, 88], "600 K": [734, 536, 340, 163], "900 K": [807, 609, 412, 228]}, "c": {"300 K": [636, 438, 246, 92], "600 K": [742, 544, 348, 174], "900 K": [823, 625, 428, 246]}}, "conductivity_over_relaxation_time_1e18_per_ohm_m_s": {"300 K": [0.0088, 0.088, 0.87, 7.8], "600 K": [0.0077, 0.077, 0.76, 7.0], "900 K": [0.0065, 0.065, 0.65, 6.1]}, "conductivity_over_relaxation_time_by_axis_1e18_per_ohm_m_s": {"a": {"300 K": [0.0092, 0.092, 0.91, 8.1], "600 K": [0.008, 0.08, 0.79, 7.2], "900 K": [0.0067, 0.067, 0.66, 6.1]}, "c": {"300 K": [0.0079, 0.079, 0.78, 7.1], "600 K": [0.0071, 0.071, 0.71, 6.6], "900 K": [0.0063, 0.063, 0.62, 5.9]}}, "fermi_level_below_the_valence_band_top_eV": {"300 K": [-0.13, -0.07, 0.0, 0.11], "600 K": [-0.31, -0.19, -0.07, 0.08], "900 K": [-0.53, -0.35, -0.17, 0.03]}, "conductivity_mass_in_electron_masses": {"300 K": [3.2, 3.2, 3.2, 3.6], "600 K": [3.6, 3.7, 3.7, 4.0], "900 K": [4.3, 4.3, 4.3, 4.6]}, "seebeck_mass_in_electron_masses": {"300 K": [3.0, 3.0, 3.0, 3.1], "600 K": [3.3, 3.3, 3.3, 3.6], "900 K": [3.9, 3.9, 4.0, 4.3]}, "highest_power_factor_over_relaxation_time_1e10_W_per_m_K2_s": {"300 K": 6.8, "600 K": 19, "900 K": 33}, "doping_at_that_power_factor_per_cm3": {"300 K": 4e+20, "600 K": 1e+21, "900 K": 1e+21}, "seebeck_coefficient_at_that_power_factor_microvolt_per_K": {"300 K": 138, "600 K": 166, "900 K": 234}, "gap_of_these_bands_eV": 9.47}, "structure": {"cell": {"a": 4.622, "c": 3.046}, "sites": [["Mg", "2a", 0, 0, 0], ["F", "4f", 0.303, 0.303, 0]], "relaxed_in": "r²SCAN", "starting_structure": "a calculated one from the Materials Project"}, "ground_state": {"method": "r²SCAN", "program": "dft", "energy_above_hull_meV_per_atom": 0, "magnetic_order": "none"}, "notes_on_the_results": {"notes": ["The bands are r²SCAN's, corrected by a fit to HSE06's own levels at 68 k-points. Near the edges the fit misses a point that is left out of it by about 1 meV, on average.", "The bands have a gap of 9.47 eV, against a gap of 8.07 eV in r²SCAN with spin–orbit coupling.", "Within 0.3 eV of their top, the valence bands have maxima at Γ (one valley) and at Γ (one valley, 0.27 eV lower).", "The highest power factor is sought among the dopings of 10¹⁷ to 10²¹ per cm³ that give the coefficient the carriers' own sign, and leave the Fermi level within 0.5 eV of the gap. At 600 and 900 K it is still rising at one of those limits.", "The remaining notes are on the crystal's structure and ground state.", "The crystal's relaxation began in space group Pnnm with 6 atoms in the primitive cell, and ended within 0.03 Å of the higher symmetry of space group P4_2/mnm."], "on_the_method": {"known_error": "In our only tests with gaps over 1 eV in r²SCAN, on three oxides and TiCoSb, whose gaps reach 2.2 eV, it fell short of all 14 measured coefficients, typically by a third."}}, "run_times": {"this_property": ["r²SCAN+SOC single point with band energies, 4 runs (6 atoms, 128 k-points): from 7 s (bands at 17 k-points) to 11 s (bands at 70 k-points) on 4 vCPUs (AMD EPYC), summing to 34 s.", "Gaussian-process model of a hybrid's correction to the bands, 3 runs: 1 to 2 s each on 4 vCPUs (AMD EPYC), summing to 5 s.", "HSE06+SOC single point with band energies, 2 runs (6 atoms, 108 k-points, light settings): 20 s (bands at 20 k-points) and 30 s (bands at 28 k-points) on 16 vCPUs (AMD EPYC).", "BoltzTraP2, band interpolation and Boltzmann transport (6 atoms, 7 bands, 104 irreducible k-points): 7 s on 4 vCPUs (AMD EPYC).", "BoltzTraP2, band interpolation and search for valleys (6 atoms, 7 bands, 104 irreducible k-points): 3 s on 4 vCPUs (AMD EPYC).", "Together these used 17 vCPU-minutes."]}}